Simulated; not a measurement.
{"formula": "EuIBr", "space_group": "Pnma", "property": "Bader charges", "method": {"name": "r²SCAN+rVV10, with Bader's analysis of the density", "program": "our DFT code", "known_error": "In our tests on over 100 crystals, our DFT code's and VASP's mean charges of an element differed by 0.01 e in the median, and by about 0.3 e at most, in perchlorates, where our DFT code's match a calculation with all the electrons."}, "notes": ["A Bader charge is not an oxidation state: in a salt it's usually smaller, and in an alloy it also counts how the atoms share the space.", "Our own script averages the atoms' charges, and gives any maximum of the density on a bond between two like atoms of a non-metal or metalloid to those atoms.", "The values leave out spin–orbit coupling.", "The remaining notes are on the crystal's structure and ground state.", "r²SCAN can make the volume of a compound of divalent Eu 5% too small.", "r²SCAN puts europium's filled 4f states too high, so the real gap may be much wider than r²SCAN's.", "With spin–orbit coupling a gap in r²SCAN+rVV10 is usually too narrow, so it needn't be nearer the real one than the gap without.", "r²SCAN+rVV10 can choose the wrong magnetic order, or give one to a crystal that really has none."], "values": {"mean_charges_e": {"Eu": 1.52, "I": -0.74, "Br": -0.78}, "mean_basin_volumes_Å3": {"Eu": 21.3, "I": 42.7, "Br": 31.8}}, "structure": {"cell": {"a": 8.339, "b": 4.743, "c": 9.686}, "sites": [["Eu", "4c", 0.2265, 0.25, 0.1291], ["I", "4c", 0.4734, 0.25, 0.8327], ["Br", "4c", 0.3554, 0.25, 0.4356]], "relaxed_in": "r²SCAN+rVV10", "starting_structure": "a measured one from the Crystallography Open Database"}, "ground_state": {"method": "r²SCAN+rVV10", "program": "our DFT code", "energy_above_hull_meV_per_atom": 0, "magnetic_order": "ferromagnetic"}, "run_times": {"this_property": ["Our DFT code, r²SCAN+rVV10 single point with Bader charges (12 atoms, 112 k-points, spin-polarised): 59 s on 16 vCPUs (AMD EPYC)."]}}